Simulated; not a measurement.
{"fragment": "H", "formula": "H", "covered_by": "NH*, 16 in the cell, or 14.4 a nm²", "face": "Mo(321)", "about": "Part of a network of reactions for the thermal atomic layer deposition of Mo on itself. The slab was cut from the crystal at rev-vdW-DF2's lattice (a = 3.149 Å), and is 8.2 Å thick, with its lowest 45% of atoms held. It has narrow (110) terraces, between close-packed steps. In rev-vdW-DF2's tests of this slab with Cl, CO and an adatom, a finer k-mesh than the energies' moved an energy of adsorption by up to 0.02 eV (0.9%), a wider cell (where the site was the same) by 0.010 eV (0.5%), and more held layers by 0.007 eV (0.4%), where the percentages are of those energies' mean size.", "method": "Plane-wave PAW DFT in our DFT code. rev-vdW-DF2 made the structures and vibrations, from starts that learned potentials proposed, and r²SCAN+rVV10, optB88-vdW and RPBE are single points on those structures. optB88-vdW is close kin to rev-vdW-DF2, so their agreement shows little. RPBE has no dispersion, so it binds large fragments too weakly, to the slab and to each other. A star marks what is adsorbed. Energies are electronic, with no zero-point energy unless they say so. PET-MAD ran with D3 dispersion. The slab is Mo66, with its lowest 30 atoms held, in a cell of 1.11 nm² by 25 Å, with a dipole correction. Its k-mesh is 2×2 shifted for structures and 3×3 for energies, which are extrapolated from a Gaussian smearing of 0.2 eV. Each energy had a search for lower electronic states. rev-vdW-DF2's also tested for a magnet, and the other methods have spin only where it found one. In a bond or a structure the slab's atoms are marked (s) and the layer's (l), and z is from the slab's highest atom under the layer alone. Atoms count as bonded within 1.22 times the sum of their covalent radii plus 0.1 Å, and hollows of different stacking aren't told apart. Wavenumbers are with the slab held still, so by the reduced mass the stretch of a bond to one of its atoms is too low, by up to about half where that atom is much the lighter. The layer is held still too, so the stretch of a heavy atom's bond to one of its light atoms can be several times too low. The layer's copies are spectators, and whatever the equation names is added to them. Every structure has that same count, which stay whole on the slab but are arranged anew, and its energy is taken against the layer alone, as its own search arranged it, which needn't be the lowest way. What is added can squeeze the spectators into the rest of a small cell, which can cost more than on a wide face at this coverage. Only a metal atom that is added, bare or in a complex, may bond to spectators, and not if one of its ligands is their like. Any other bond to one counts as another species, and so as another step. Whether such a layer would form, or last at a process's temperature, isn't tested here.", "the_layer_alone_in_rev-vdW-DF2": {"copies_by_their_bonds": {"N to 3 Mo": 6, "N to 4 Mo": 6, "N to 2 Mo": 4}}, "known_errors": ["Against 9 binding energies of H, O and small molecules on Ru, Rh and Ir, derived from measurements, the mean absolute error was 0.33 eV (29% of the mean size) in rev-vdW-DF2, 0.49 (43%) in r²SCAN+rVV10, 0.33 (29%) in optB88-vdW and 0.29 (25%) in RPBE. In rev-vdW-DF2, all of them were too strong. RPBE's error is mostly that of NH₃ and two alkanes, which it binds too weakly or not at all. In rev-vdW-DF2, 7 differences between them of over 0.2 eV (0.61 on average) were 25% off, and 100% had the right sign. So rev-vdW-DF2 missed our pass mark (0.2 eV and 25%, with differences under 50% off and 85% right in sign). Trends between faces are barely tested. No measured case had a halogen, a precursor or a large ligand, or was on Mo or a compound.", "That check is of clean faces. Among spectators only two values were checked, water's binding among O on Ru and CO's barrier to burning among O on Rh (with 0.44 of a layer, against the measured 0.5), and the mean absolute error was 0.18 eV (20% of the mean size) in rev-vdW-DF2, 0.33 (37%) in r²SCAN+rVV10, 0.18 (21%) in optB88-vdW and 0.27 (30%) in RPBE. These are too few for a pass.", "A lower arrangement may exist. A fragment that is no step's reactant has seldom had such a start.", "Of 161 random states and tops on covered faces, a search twice as long from another seed found one lower by over 0.1 eV for 29 (18%), by 1.12 eV at most, and only a higher one for 25. It found one for 1 of the 2 that had none.", "In 14 random cases with no spin in the narrower cells, VASP's r²SCAN+rVV10 gave the saddles' heights over their two ends within 0.008 eV of this program's on average (1.0% of their mean size), and 0.04 eV at worst."], "search": "The learned potential PET-MAD relaxed 68 starts, and then 32 changes to the lowest. Some were set aside, as a spectator broke up (7 starts); it bonded to a spectator (3 starts). Another learned potential relaxed the lowest again. DFT relaxed 2 of the proposed structures.", "reaction": "0.5 H2(g) → H*", "its_energy_eV": {"covered": {"rev-vdW-DF2": -0.77, "r²SCAN+rVV10": -0.88, "optB88-vdW": -0.74, "RPBE": -0.63, "range": "0.25 eV, 33% of their mean size (0.14 eV without RPBE)", "signs": "agree"}, "clean": {"rev-vdW-DF2": -0.77, "r²SCAN+rVV10": -0.9, "optB88-vdW": -0.75, "RPBE": -0.69}}, "rise_from_the_clean_face_eV": {"rev-vdW-DF2": -0.01, "r²SCAN+rVV10": 0.02, "optB88-vdW": 0.01, "RPBE": 0.06, "range": "0.07 eV, of values near zero (0.03 eV without RPBE)", "signs": "too near zero to tell"}, "in_rev-vdW-DF2": {"bonded": "H to 2 Mo", "bonded_on_the_clean_face": "H to 2 Mo", "bonds_to_the_slab_Å": {"H1–Mo(s)": [1.87, 1.93]}, "bader_charge_e": -0.4, "work_function_eV": {"the_layer_alone": 3.25, "with_it": 3.17}, "wavenumbers_cm-1": "662 1117 1330", "to_the_nearest_spectators_Å": ["H1–N(l) 2.61", "H1–N(l) 2.65", "H1–N(l) 2.73"], "structure_Å": "H1 0.00 0.00 1.18; Mo(s) -1.21 0.75 -0.12; Mo(s) 0.79 -1.10 -0.11; N(l) -0.68 -2.42 0.47; N(l) 1.98 -1.75 1.35; N(l) -1.94 1.91 1.34"}, "run_times": ["a search for a fragment's layers with the learned potential PET-MAD (114 atoms): 2,376 s on 16 vCPUs (AMD EPYC).", "anneals by molecular dynamics, and relaxations with a learned potential, and not DFT (98 atoms): 132 s on one shared H100.", "relaxations with a learned potential, and not DFT, 2 runs (98 to 99 atoms): 1 s each on one shared H100.", "rev-vdW-DF2 relaxation of a slab in our DFT code, 7 runs (98 to 99 atoms): 70 to 257 s each on 16 vCPUs (AMD EPYC, Intel Xeon).", "rev-vdW-DF2 single point on a slab in our DFT code, with a search for lower electronic states, 3 runs (98 to 99 atoms): 36 to 1,058 s each on 16 vCPUs (AMD EPYC, Intel Xeon).", "a search for a fragment's poses with the learned potential PET-MAD (67 atoms): 62 s on 16 vCPUs (AMD EPYC).", "a search for a fragment's poses among spectators with the learned potential PET-MAD (99 atoms): 473 s on 16 vCPUs (Intel Xeon).", "r²SCAN+rVV10 single point on a slab in our DFT code, with a search for lower electronic states, 2 runs (98 to 99 atoms): 197 to 230 s each on 16 vCPUs (AMD EPYC).", "optB88-vdW single point on a slab in our DFT code, with a search for lower electronic states, 2 runs (98 to 99 atoms): 55 to 75 s each on 16 vCPUs (AMD EPYC).", "RPBE single point on a slab in our DFT code, with a search for lower electronic states, 2 runs (98 to 99 atoms): 75 to 84 s each on 16 vCPUs (AMD EPYC, Intel Xeon).", "rev-vdW-DF2 force constants of an adsorbate by finite differences in our DFT code (99 atoms): 84 s on 16 vCPUs (AMD EPYC)."]}